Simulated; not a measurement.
{"material": "amorphous Ti₈₈Sr₁₂ oxide", "nominal_atomic_percent": {"O": 65.28, "Sr": 4.17, "Ti": 30.56}, "how_its_cells_were_made": "The learned potential PET-MAD-S 1.6 cooled 6 melts of about 99 atoms (starting temperature 2900 to 3300 K) at 64 to 73 K/ps, with its pressure corrected to DFT's, to 45% of their starting temperature, and then to 300 K in a few ps. VASP, in r²SCAN+rVV10 without spin, then relaxed each glass's atoms and volume at 0 K. Springs kept the hot anions from pairing. So fast a quench leaves more disorder than a real glass has, and the composition may really crystallise or unmix.", "cell": "Number 5 of 6. One cell's values scatter about the glass's.", "atoms_in_the_cell": {"O": 64, "Sr": 4, "Ti": 30}, "structure": {"method": "A learned potential's quench, last relaxed in r²SCAN+rVV10 by our DFT code.", "cubic_cell_side_angstrom": 10.445, "positions_angstrom": {"O": [[8.9, 10.35, 4.35], [5.52, 8.36, 1.1], [1.48, 7.58, 8.98], [0.13, 3.1, 0.9], [5.73, 8.29, 8.62], [8.73, 6.57, 8.05], [2.68, 9.38, 1.57], [2.04, 3.9, 2.92], [7.6, 2.29, 5.77], [9.16, 2.67, 3.58], [9.42, 9.41, 8.23], [3.61, 9.57, 9.7], [8.64, 7.64, 0.33], [3.52, 5.54, 4.9], [3.81, 0.16, 3.56], [7.73, 5.46, 1.74], [3.44, 5.86, 8.09], [7.04, 1.16, 3.16], [3.91, 3.0, 5.06], [9.25, 3.72, 7.37], [7.11, 10.07, 6.64], [3.97, 7.82, 3.15], [2.84, 4.42, 0.13], [0.32, 9.82, 0.24], [7.56, 3.02, 1.54], [5.12, 7.66, 6.05], [5.49, 2.99, 0.25], [8.4, 9.46, 2.11], [5.3, 0.36, 8.46], [0.14, 6.72, 6.17], [2.17, 1.46, 0.96], [3.8, 9.88, 6.57], [0.77, 7.46, 1.37], [0.27, 1.07, 2.56], [8.92, 1.01, 0.69], [6.26, 9.46, 3.99], [6.65, 6.99, 3.57], [8.24, 7.99, 5.63], [6.24, 3.52, 3.57], [5.34, 0.38, 1.3], [5.41, 1.21, 5.41], [10.02, 4.92, 2.69], [3.32, 2.14, 9.15], [9.96, 5.4, 0.02], [3.09, 7.06, 0.47], [1.67, 10.15, 8.56], [1.46, 6.64, 3.92], [4.66, 5.41, 2.6], [7.76, 4.3, 9.34], [0.48, 9.38, 6.17], [10.23, 1.61, 8.93], [5.61, 3.32, 7.42], [1.82, 1.22, 4.4], [7.32, 10.05, 9.88], [8.57, 4.82, 4.83], [10.21, 1.41, 6.14], [4.12, 2.64, 2.3], [5.98, 5.12, 5.56], [0.52, 4.12, 5.13], [0.95, 4.96, 8.44], [1.26, 9.33, 3.59], [5.6, 5.76, 10.43], [2.55, 1.51, 6.84], [9.35, 7.18, 3.34]], "Sr": [[7.39, 1.86, 8.5], [2.47, 7.65, 6.37], [2.44, 3.92, 6.84], [6.02, 5.89, 7.93]], "Ti": [[3.67, 4.17, 3.55], [7.91, 4.21, 3.14], [5.16, 6.46, 4.64], [4.67, 6.69, 1.25], [8.85, 9.4, 0.23], [5.89, 2.16, 2.02], [10.32, 5.86, 4.53], [8.74, 0.85, 2.52], [0.27, 1.41, 0.24], [7.92, 8.22, 3.79], [5.54, 9.24, 7.1], [1.92, 8.86, 10.18], [3.52, 2.84, 0.37], [1.97, 7.86, 2.69], [5.83, 3.22, 5.71], [9.59, 6.47, 1.39], [3.49, 1.08, 5.34], [2.17, 0.42, 2.56], [7.09, 0.58, 5.07], [4.97, 9.42, 2.69], [0.28, 0.11, 4.79], [9.4, 7.91, 6.96], [9.55, 5.06, 8.7], [6.86, 4.44, 0.4], [2.29, 5.87, 9.4], [3.39, 0.54, 8.3], [0.36, 3.26, 2.67], [5.56, 9.63, 10.05], [0.15, 0.25, 7.71], [9.4, 3.23, 5.68]]}}, "density": {"method": "The volume that VASP's r²SCAN+rVV10 gave after the learned potential's quench.", "known_error": "It was 4% from the measured density (root mean square) in 45 oxide glasses and dense films.", "g_per_cm3": 4.1}, "thermal_conductivity": {"method": "Calculated by the harmonic theory of Allen and Feldman, in r²SCAN+rVV10 without spin, by our plane-wave PAW DFT code. That relaxed the cell's atoms again at its volume, to 0.003 eV/Å, and found its force constants by perturbation theory, at 500 eV and Γ. They were interpolated to 4×4×4 wavevectors, with the long-ranged forces of the Born charges. A mode's diffusivity sums its couplings to the others by the heat flux, and we gave that sum's delta function a Gaussian's standard deviation of 1.2 meV, which is four spacings of the lower half of the modes. The modes have Bose–Einstein statistics, and the structure is frozen at every temperature. Anharmonicity, the long free paths of sound waves, any electrons' heat and a film's interfaces are left out.", "known_error": "It usually reads low, and it failed its check on films. For about 55 bulk oxide glasses at room temperature, it gave a median 0.8 of the measured value, and 0.65 to 1.1 for eight in ten. About a quarter of those were measured as diffusivities, which we multiplied by our own heat capacities. For 19 oxide and nitride films the median was 0.8 too, but that range was 0.5 to 1.6, and it predicted the changes between one laboratory's films no better than assuming none. In–Zn and In–Ga–Zn oxides read 0.45 to 0.75, and no oxide of Hf or Zr could be checked. Other temperatures are nearly unchecked, and the cold values can be much lower still, as Si₃N₄'s was at 100 K.", "at_300_k_w_per_m_k": 1.12, "along_x_y_and_z_at_300_k_w_per_m_k": [1.11, 1.15, 1.08], "by_temperature_w_per_m_k": {"100 K": 0.517, "150 K": 0.748, "200 K": 0.914, "250 K": 1.03, "300 K": 1.12, "400 K": 1.22, "500 K": 1.28, "600 K": 1.32}}, "dielectric_response": {"method": "Perturbation theory in r²SCAN+rVV10 by our DFT code, on a shifted 2×2×2 mesh, with the ions' part from the harmonic modes at Γ. One soft mode can dominate that part in a cell.", "known_error": "These weren't themselves checked against measurements. In 356 oxide cells both constants were a median 2% above those of a method in VASP, whose static constant erred by about 25% against measured oxides. That one was 1.6 to 1.8 times too high for five of nine films with much La or Zr, and only 0.4 to 0.6 of the four highest measured constants, those of Nb₂O₅, SrTa₂O₆, LaLuO₃ and a bismuth borate.", "electronic_dielectric_constant": 5.27, "static_dielectric_constant": 27.9, "mean_born_charges_e": {"O": -2.6, "Sr": 2.74, "Ti": 5.19}}, "run_times": ["r²SCAN+rVV10 relaxation, perturbation theory with a field and Allen–Feldman sums in our DFT code (98 atoms): 518 s on 16 vCPUs (AMD EPYC)."]}